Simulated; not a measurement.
{"property": "core-level binding energies and their shifts (XPS)", "surface": "bare W(110)", "species": "Si(nPr)(OMe)3 (trimethoxy(propyl)silane), after a reaction on the surface. It is split into C5H13O2Si (bonded to the surface's W) and CH3O (bonded to the surface's W). Within the adsorbate 1 Si–O bond opened.", "structure_from": "r²SCAN+rVV10 in our DFT code relaxed it, after a search with a learned potential. That search was for the whole adsorbate and met this product on the way, so other products may lie lower, and the barrier to it wasn't calculated. In that functional it lies at -2.76 eV from the clean slab and the free adsorbate.", "series": ["Core levels of the products of the adsorption of Si(nPr)(OMe)3 on the close-packed faces of bare metals, changing the metal", "Core levels of the products of the adsorption of Si(nPr)(OMe)3 on the metals, nitrides and oxides that meet in selective deposition, changing the surface"], "slab": "The slab was cut from the bulk crystal, with 4 atomic layers. The lowest 2 are held at the bulk's places. Its pattern was then repeated in a wider cell. Here its cell has 84 W, Si, 6 C, 16 H and 3 O in all, on 1.48 nm², which makes 0.67 of the added species per nm².", "definition": "A binding energy is the energy that takes one electron out of that atom's core shell, with the other electrons relaxed and the nuclei held, as in the main line of an X-ray photoelectron spectrum (XPS). It counts from the Fermi level. For a shift from a gas, the clean face's work function is added. A shift is this line less the other, so that a positive one is a higher binding energy. Its initial-state part is the change in the depth of the shell's Kohn–Sham level without a hole, and its final-state part is the rest, which is negative where the hole is better screened. Satellites, multiplets and vibrations are left out.", "method": "Plane-wave PAW DFT in VASP 6.6.1, in r²SCAN, RPBE and PBEsol, all on that one structure, with a cutoff of 450 eV, real-space projectors, Gaussian smearing of 0.15 eV, a shifted 3×3 mesh, and the Coulomb kernel cut off across the vacuum. The PAW files are W_sv_GW, Si_GW, C, H and O. Each energy is the difference of two self-consistent total energies, with and without the hole (ΔSCF). The hole is spherical and has no spin, and the rest of the core is frozen. The runs have no spin. The electron goes to the Fermi level. Our own classical correction, for a charge and its mirror image with the calculated dipole, takes out the repulsion of the hole's periodic images. Charges are Bader's, from critic2, and count the hole's own. They're only a rough guide to a shift, since a hole makes its atom's basin swell, and the border between two atoms of one element moves easily. So a species' gain of Bader electrons overstates what the hole draws from the slab, most of all where its atom is bonded to the surface. A bond here is a distance within about 0.4 Å of the sum of two covalent radii. For H that is 0.3 Å, so a line's fragment may be named without an H that bridges to the surface.", "scale": "The calculation gives only differences, so each functional is made to match one measured line of each element, which no shift depends on: Si 2p3/2 at 107.1 eV in SiH4 gas (our estimate from the 107.3 eV that Ozaki et al., 2016 give for Si 2p, which we take for the doublet's centre); O 1s at 539.9 eV in H2O gas (as given by Ozaki et al., 2016); C 1s at 290.84 eV in CH4 gas (as given by Wang and Chong, 2025); W 4f7/2 at 31.4 eV from the Fermi level in tungsten (as given by the X-Ray Data Booklet).", "known_errors": "Our lab check was on faces of metals, clean and with atoms or small molecules. r²SCAN missed 19 measured shifts of the substrate's own top atoms by 0.07 eV on average, or 20% of their mean size (RPBE by 0.06 eV and PBEsol by 0.06 eV), and by 0.1 at most, and had the right sign in 15 of the 15 of 0.2 eV or more. It missed 34 binding energies by 0.20 eV on average, or 0.05% (RPBE by 0.26 eV and PBEsol by 0.27 eV), and by 0.7 at most. In a change of those from one species or surface to another it missed by 0.29 eV, or 23% of the changes' mean size. That met our own marks. It had no case like this one, with such a species on this sort of substrate, so these values' errors may be larger. On the molecules by which we chose the PAW files, r²SCAN's shifts differed on average from those of all-electron PySCF, whose whole core relaxes, by 0.18 eV for Si (7%; 6 molecules; 0.11 eV in the final-state part alone), 0.03 eV for O (2%; 8 molecules; 0.05 eV in the final-state part alone), 0.05 eV for C (1%; 10 molecules; 0.03 eV in the final-state part alone) and 0.07 eV for W (1%; 4 molecules; 0.03 eV in the final-state part alone). In tests on Al, Cu or Ru, a line moved by 0.02 eV on average and 0.07 at most with the holes twice as far apart, at the same coverage (6 holes, in PBEsol); by 0.01 eV on average and 0.02 at most with a finer k-mesh (6 holes, in PBEsol); by 0.04 eV on average and 0.14 at most with a cutoff of 600 eV and exact projectors (6 holes, in r²SCAN). At the top of a tall species the holes' distance moved one by 0.11 eV. No thicker slab of a metal was tested. No shift of a surface species from a free molecule was checked against measurements, and such a one also has the error of the face's vacuum level. The lines are for this coverage, and include the field of the species in the other cells. In three PBEsol tests outside metals, a quarter of the coverage moved a line by 0.14 to 0.37 eV, or 14 to 27% of the species' change to the vacuum level. A line also depends on its structure: bonds 0.02 Å shorter moved one molecule's Hf 4f by 0.22 eV.", "substrate": {"about": "Its own lines are of a hole in a supercell of 64 atoms of the bulk crystal, at the slab's calculated lattice. The scales' crystals have lattices of their own, so even a pure metal's line can differ a little from the one that sets its scale.", "binding_energy_eV": {"W 4f7/2": {"r²SCAN": 31.39, "RPBE": 31.39, "PBEsol": 31.39}}, "clean_face's_work_function_eV": {"r²SCAN": 4.92, "RPBE": 4.68, "PBEsol": 4.92}, "work_function_with_the_species_in_r²SCAN_eV": 3.89}, "lines": [{"line": "Si 2p3/2", "atom": "Si1", "which_is": "Si in C5H13O2Si, bonded to 2 O and C, and to W of the surface", "atoms_like_it_with_itself": 1, "bond_lengths_ang": {"O": [1.74, 1.74], "C": [1.88], "surface W": [2.52]}, "height_over_the_clean_face's_outermost_heavy_atom_ang": 2.2, "binding_energy_eV": {"r²SCAN": 100.81, "RPBE": 100.82, "PBEsol": 100.84}, "shifts": [{"from": "free Si(nPr)(OMe)3's Si bonded to 3 O and C", "eV": {"r²SCAN": -1.4, "RPBE": -1.47, "PBEsol": -1.28}, "initial-state_part_in_r²SCAN_eV": 1.51, "final-state_part_in_r²SCAN_eV": -2.91}], "in_r²SCAN": {"bader_charge_without_and_with_the_hole_e": [1.89, 1.43], "species'_gain_of_bader_electrons_with_the_hole": 0.93, "correction_for_the_hole's_images_already_included_eV": -0.01}}, {"line": "O 1s", "atom": "O2", "which_is": "O in CH3O, bonded to C, and to W of the surface", "atoms_like_it_with_itself": 1, "bond_lengths_ang": {"C": [1.41], "surface W": [1.91]}, "height_over_the_clean_face's_outermost_heavy_atom_ang": 2.1, "binding_energy_eV": {"r²SCAN": 531.01, "RPBE": 531.05, "PBEsol": 531.21}, "shifts": [{"from": "free Si(nPr)(OMe)3's O bonded to C and Si", "eV": {"r²SCAN": -1.87, "RPBE": -1.95, "PBEsol": -1.76}, "initial-state_part_in_r²SCAN_eV": 1.65, "final-state_part_in_r²SCAN_eV": -3.52}], "in_r²SCAN": {"bader_charge_without_and_with_the_hole_e": [-1.15, -0.73], "species'_gain_of_bader_electrons_with_the_hole": 0.53, "correction_for_the_hole's_images_already_included_eV": 0.0}}, {"line": "C 1s", "atom": "C3", "which_is": "C in CH3O, bonded to 3 H and O", "atoms_like_it_with_itself": 1, "bond_lengths_ang": {"H": [1.09, 1.1, 1.1], "O": [1.41]}, "height_over_the_clean_face's_outermost_heavy_atom_ang": 3.1, "binding_energy_eV": {"r²SCAN": 285.97, "RPBE": 285.96, "PBEsol": 285.92}, "shifts": [{"from": "free Si(nPr)(OMe)3's C bonded to 3 H and O (the mean of 3 such atoms, at 292.16 eV in r²SCAN, which lie from 292.09 to 292.29)", "eV": {"r²SCAN": -1.27, "RPBE": -1.4, "PBEsol": -1.27}, "initial-state_part_in_r²SCAN_eV": 1.18, "final-state_part_in_r²SCAN_eV": -2.45}], "in_r²SCAN": {"bader_charge_without_and_with_the_hole_e": [0.47, -0.58], "species'_gain_of_bader_electrons_with_the_hole": 0.47, "correction_for_the_hole's_images_already_included_eV": -0.02}}, {"line": "O 1s", "atom": "O4", "which_is": "O in C5H13O2Si, bonded to C and Si, and to W of the surface", "atoms_like_it_with_itself": 2, "bond_lengths_ang": {"C": [1.43], "Si": [1.74], "surface W": [2.18]}, "height_over_the_clean_face's_outermost_heavy_atom_ang": 2.3, "binding_energy_eV": {"r²SCAN": 532.42, "RPBE": 532.43, "PBEsol": 532.56}, "shifts": [{"from": "free Si(nPr)(OMe)3's O bonded to C and Si", "eV": {"r²SCAN": -0.45, "RPBE": -0.57, "PBEsol": -0.41}, "initial-state_part_in_r²SCAN_eV": 2.36, "final-state_part_in_r²SCAN_eV": -2.81}], "in_r²SCAN": {"bader_charge_without_and_with_the_hole_e": [-1.38, -0.83], "species'_gain_of_bader_electrons_with_the_hole": 0.53, "range_of_the_like_atoms'_initial-state_shifts_from_this_one_eV": [0.0, 0.11], "correction_for_the_hole's_images_already_included_eV": -0.02}}, {"line": "C 1s", "atom": "C5", "which_is": "C in C5H13O2Si, bonded to 2 H, C and Si", "atoms_like_it_with_itself": 1, "bond_lengths_ang": {"H": [1.09, 1.1], "C": [1.53], "Si": [1.88]}, "height_over_the_clean_face's_outermost_heavy_atom_ang": 3.9, "binding_energy_eV": {"r²SCAN": 284.23, "RPBE": 284.3, "PBEsol": 284.34}, "shifts": [{"from": "free Si(nPr)(OMe)3's C bonded to 2 H, C and Si", "eV": {"r²SCAN": -0.64, "RPBE": -0.77, "PBEsol": -0.63}, "initial-state_part_in_r²SCAN_eV": 1.32, "final-state_part_in_r²SCAN_eV": -1.96}], "in_r²SCAN": {"bader_charge_without_and_with_the_hole_e": [-0.71, -1.34], "species'_gain_of_bader_electrons_with_the_hole": 0.58, "correction_for_the_hole's_images_already_included_eV": -0.09}}, {"line": "C 1s", "atom": "C6", "which_is": "C in C5H13O2Si, bonded to 2 H and 2 C", "atoms_like_it_with_itself": 1, "bond_lengths_ang": {"H": [1.1, 1.1], "C": [1.52, 1.53]}, "height_over_the_clean_face's_outermost_heavy_atom_ang": 4.1, "doubt": "The hole draws much of an electron from the slab, although it lies over 4 Å above the surface. That state may be weak in a spectrum, whose main line would then lie higher.", "binding_energy_eV": {"r²SCAN": 284.95, "RPBE": 285.02, "PBEsol": 284.99}, "shifts": [{"from": "free Si(nPr)(OMe)3's C bonded to 2 H and 2 C", "eV": {"r²SCAN": -0.71, "RPBE": -0.82, "PBEsol": -0.72}, "initial-state_part_in_r²SCAN_eV": 0.89, "final-state_part_in_r²SCAN_eV": -1.6}], "in_r²SCAN": {"bader_charge_without_and_with_the_hole_e": [0.05, -1.07], "species'_gain_of_bader_electrons_with_the_hole": 0.45, "correction_for_the_hole's_images_already_included_eV": -0.13}}, {"line": "C 1s", "atom": "C7", "which_is": "C in C5H13O2Si, bonded to 3 H and C", "atoms_like_it_with_itself": 1, "bond_lengths_ang": {"H": [1.09, 1.09, 1.09], "C": [1.52]}, "height_over_the_clean_face's_outermost_heavy_atom_ang": 5.5, "doubt": "With a hole in every cell the work function is under 2 eV, so the species probably draws too many electrons. In one such test, putting the holes twice as far apart cut those by 30%, and the line by 0.11 eV. The hole draws much of an electron from the slab, although it lies over 4 Å above the surface. That state may be weak in a spectrum, whose main line would then lie higher.", "binding_energy_eV": {"r²SCAN": 285.38, "RPBE": 285.46, "PBEsol": 285.4}, "shifts": [{"from": "free Si(nPr)(OMe)3's C bonded to 3 H and C", "eV": {"r²SCAN": -0.13, "RPBE": -0.24, "PBEsol": -0.14}, "initial-state_part_in_r²SCAN_eV": 0.95, "final-state_part_in_r²SCAN_eV": -1.08}], "in_r²SCAN": {"bader_charge_without_and_with_the_hole_e": [0.07, -1.11], "species'_gain_of_bader_electrons_with_the_hole": 0.47, "correction_for_the_hole's_images_already_included_eV": -0.24}}, {"line": "C 1s", "atom": "C8", "which_is": "C in C5H13O2Si, bonded to 3 H and O", "atoms_like_it_with_itself": 2, "bond_lengths_ang": {"H": [1.09, 1.09, 1.09], "O": [1.43]}, "height_over_the_clean_face's_outermost_heavy_atom_ang": 3.2, "binding_energy_eV": {"r²SCAN": 286.36, "RPBE": 286.31, "PBEsol": 286.25}, "shifts": [{"from": "free Si(nPr)(OMe)3's C bonded to 3 H and O (the mean of 3 such atoms, at 292.16 eV in r²SCAN, which lie from 292.09 to 292.29)", "eV": {"r²SCAN": -0.88, "RPBE": -1.05, "PBEsol": -0.93}, "initial-state_part_in_r²SCAN_eV": 1.5, "final-state_part_in_r²SCAN_eV": -2.38}], "in_r²SCAN": {"bader_charge_without_and_with_the_hole_e": [0.42, -0.64], "species'_gain_of_bader_electrons_with_the_hole": 0.54, "correction_for_the_hole's_images_already_included_eV": -0.02}}, {"line": "W 4f7/2", "atom": "W9", "which_is": "surface W bonded to 10 W, and to O of the species", "atoms_like_it_with_itself": 3, "bond_lengths_ang": {"W": "2.72 to 3.20", "species O": [2.18]}, "height_over_the_clean_face's_outermost_heavy_atom_ang": 0.1, "binding_energy_eV": {"r²SCAN": 31.42, "RPBE": 31.42, "PBEsol": 31.43}, "shifts": [{"from": "the substrate's own line", "eV": {"r²SCAN": 0.03, "RPBE": 0.03, "PBEsol": 0.04}, "initial-state_part_in_r²SCAN_eV": 0.21, "final-state_part_in_r²SCAN_eV": -0.18}], "in_r²SCAN": {"bader_charge_without_and_with_the_hole_e": [0.29, -0.3], "range_of_the_like_atoms'_initial-state_shifts_from_this_one_eV": [-0.08, 0.27], "correction_for_the_hole's_images_already_included_eV": 0.0}}, {"line": "W 4f7/2", "atom": "W10", "which_is": "surface W bonded to 10 W, and to Si of the species", "atoms_like_it_with_itself": 1, "bond_lengths_ang": {"W": "2.69 to 3.20", "species Si": [2.52]}, "height_over_the_clean_face's_outermost_heavy_atom_ang": 0.0, "binding_energy_eV": {"r²SCAN": 30.87, "RPBE": 30.92, "PBEsol": 30.92}, "shifts": [{"from": "the substrate's own line", "eV": {"r²SCAN": -0.52, "RPBE": -0.48, "PBEsol": -0.47}, "initial-state_part_in_r²SCAN_eV": -0.42, "final-state_part_in_r²SCAN_eV": -0.1}], "in_r²SCAN": {"bader_charge_without_and_with_the_hole_e": [-0.02, -0.68], "correction_for_the_hole's_images_already_included_eV": 0.0}}], "agreement_of_the_functionals": {"shifts_whose_sign_they_agree_on": 9, "shifts_whose_sign_they_disagree_on": 0, "other_shifts_within_0.1_eV_of_zero_in_one_or_more": 1, "their_mean_span": "0.12 eV, or 16% of the shifts' mean size"}, "clean_face's_top_atoms'_binding_energies_in_r²SCAN_eV": ["W bonded to 10 W, 0.0 Å deep: 31.16", "W bonded to 14 W, 2.2 Å deep: 31.40"], "structure": {"about": "In Å, with z along the outward normal. The atoms with lines are numbered, and the rest of the species and the slab's nearest atoms follow.", "cell_ang": [[12.938, 0.0, 0.0], [-5.986, 11.47, 0.0], [0.0, 0.0, 23.0]], "atoms": ["Si1 0.00 0.00 0.00", "O2 -2.02 -2.40 -0.09", "C3 -1.79 -3.42 0.85", "O4 0.60 1.64 0.04", "C5 0.40 -0.66 1.71", "C6 1.89 -1.00 1.85", "C7 2.25 -1.51 3.24", "C8 0.14 2.65 0.94", "W9 0.57 1.77 -2.13", "W10 0.73 -1.02 -2.19", "H 3.31 -1.75 3.31", "H 2.02 -0.77 4.01", "H 1.68 -2.42 3.48", "H 2.49 -0.12 1.61", "H 2.16 -1.75 1.10", "H -0.21 -1.55 1.91", "H 0.12 0.08 2.47", "H -2.13 -3.10 1.84", "H -0.72 -3.67 0.89", "H -2.34 -4.33 0.56", "C -2.67 0.38 1.03", "O -1.68 0.44 -0.01", "H -3.27 1.28 0.97", "H -3.30 -0.50 0.86", "H -2.17 0.30 2.00", "H 0.31 2.32 1.97", "H 0.71 3.56 0.74", "H -0.93 2.85 0.78", "W -1.78 -2.16 -1.96", "W -2.02 0.63 -2.14", "W -0.65 -0.19 -4.35", "W 3.07 2.82 -2.24", "W 0.92 -3.74 -2.23", "W 0.33 4.48 -2.24", "W 2.09 -1.84 -4.42", "W 1.88 0.89 -4.38", "W -0.83 2.53 -4.38", "W 3.24 0.08 -2.22", "W -1.58 -4.87 -2.25", "W -0.42 -2.91 -4.38", "W 1.68 3.63 -4.38", "W 3.41 -2.64 -2.24", "W -2.19 3.38 -2.25", "W -4.34 -3.20 -2.24", "W -4.52 -0.45 -2.26"]}, "run_times": ["the ground state of a slab in VASP, in PBEsol and then RPBE and then r²SCAN (110 atoms): 12,117 s on 16 vCPUs (AMD EPYC).", "a core hole of a slab in VASP, in PBEsol and then RPBE and then r²SCAN, 10 runs (110 atoms): 8,827 to 23,240 s each on 16 vCPUs (AMD EPYC, Intel Xeon)."]}